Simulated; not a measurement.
{"formula": "Rb2Zr3OF12", "space_group": "R-3m", "property": "relaxed structure and formation energy", "method": {"name": "r²SCAN", "program": "dft", "known_error": "On oxides and halides in our tests, it missed measured formation enthalpies by 0.07 eV per atom and volumes by 1% on average. Its competing phases and elements may have used any of our builds. Put on one zero, their energies agreed within 0.13 meV per atom in nine of ten, but about one magnetic run in fifty ended in another state."}, "notes": ["A learned potential took the relaxation's first steps, and DFT finished it. No distortion of lower symmetry was looked for, except any that an order of spins or orbitals brings, so the crystal may be unstable against one.", "The hull is built from a list of measured and predicted phases of these elements, in the same method. Most of those were relaxed by a learned potential and then loosely by DFT, which in a few left the potential's cell as it was.", "In our tests the cohesive energies of 22 transition metals missed by 0.4 eV per atom on average, and a compound carries its elements' errors in proportion.", "A label such as Rb1 counts that element's sites, in the structure's order.", "The formation energy is relative to bcc Rb, ω-Zr (lower in r²SCAN than its usual form), O₂ molecules and F₂ molecules.", "Our list of phases has no other structure of this formula, so none was compared.", "The gap of a halide in r²SCAN is typically 25 to 35% too narrow, by our tests."], "values": {"formation_energy_eV_per_atom": -3.888, "energy_above_hull_meV_per_atom": 0, "cohesive_energy_eV_per_atom": 5.66, "band_gap_eV": 6.23, "gap_is_direct": true, "least_direct_gap_eV": 6.23, "density_g_per_cm3": 4.43, "volume_Å3_per_atom": 14.33, "magnetic_order": "none", "dimensions_of_bonding": 3, "is_polar": false, "nearest_neighbours_Å": {"Zr–F": 1.99, "Zr–O": 2.07, "Rb–F": 2.72}, "neighbours": {"Rb1": "12 F (6 at 2.72 and 6 at 3.12 Å) [distorted RbF₁₂ cuboctahedron; 6 more F at 3.67 Å]", "Rb2": "12 F (6 at 2.80 and 6 at 3.19 Å)", "Rb3": "6 F (3 at 2.83 and 3 at 2.88 Å) [RbF₆ octahedron, angles 72 to 102°; 3 more F at 3.54 Å]", "Zr": "7 F at 1.99 to 2.20 Å and 1 O at 2.07 Å", "O": "3 Zr at 2.07 Å", "F1": "2 Zr at 2.15 Å (115° apart) and 1 Rb at 2.72 Å", "F2": "2 Zr at 2.16 Å (156° apart) and 1 Rb at 3.19 Å", "F3": "1 Zr at 1.99 Å and 2 Rb at 2.80 and 2.83 Å", "F4": "2 Zr at 2.20 Å (106° apart) and 2 Rb at 2.88 and 3.12 Å"}, "shortest_distances_of_other_pairs_Å": {"Zr–Zr": 3.51}, "lowest_mixture_of_other_formulas": [{"formula": "RbZrF5", "space_group": "P-1", "share_of_atoms": 0.778, "formation_energy_eV_per_atom": -3.841, "structure_is_from": "the Materials Project"}, {"formula": "ZrF4", "space_group": "P2_1/c", "share_of_atoms": 0.139, "formation_energy_eV_per_atom": -4.045, "structure_is_from": "the Materials Project"}, {"formula": "ZrO2", "space_group": "P2_1/c", "share_of_atoms": 0.083, "formation_energy_eV_per_atom": -3.742, "structure_is_from": "the Materials Project"}], "energy_above_that_mixture_meV_per_atom": -27}, "measured": ["Measured at an unlisted temperature: a = 7.719 Å and c = 29.630 Å (Koller and Müller, Zeitschrift für anorganische und allgemeine Chemie 628, 575, 2002; COD 1531566). The relaxed volume is 1.2% larger. In the measured cell, the relaxed fractional coordinates put every atom within 0.02 Å of its measured place.", "Measured: volume 14.16 Å³/atom (diffraction)."], "structure": {"cell": {"a": 7.741, "c": 29.829}, "sites": [["Rb", "3a", 0, 0, 0], ["Rb", "3b", 0, 0, 0.5], ["Rb", "6c", 0, 0, 0.1371], ["Zr", "18h", 0.151, 0.849, 0.273], ["O", "6c", 0, 0, 0.2876], ["F", "18f", 0.3513, 0, 0], ["F", "18h", 0.1119, 0.8881, 0.5944], ["F", "18h", 0.1439, 0.8561, 0.2065], ["F", "18h", 0.1636, 0.8364, 0.9257]], "relaxed_in": "r²SCAN", "before_relaxation": {"source": "a measured one from the Crystallography Open Database", "space_group": "R-3m", "cell": {"a": 7.719, "c": 29.63}, "sites": [["Rb", "3a", 0, 0, 0], ["Rb", "3b", 0, 0, 0.5], ["Rb", "6c", 0, 0, 0.1376], ["Zr", "18h", 0.1511, 0.8489, 0.273], ["O", "6c", 0, 0, 0.2873], ["F", "18f", 0.3522, 0, 0], ["F", "18h", 0.1114, 0.8886, 0.5949], ["F", "18h", 0.1449, 0.8551, 0.2068], ["F", "18h", 0.1633, 0.8367, 0.9257]]}}, "notes_on_the_results": {"notes": ["Through its 1 O and 7 F, Zr shares edges with 3 Zr, and corners with 2 Zr. That count leaves out Rb.", "The relaxed crystal is itself among the listed phases, one from the Materials Project, and the Materials Project or the COD lists a sample in its space group.", "No moments survive from a start with parallel spins.", "The band gap is direct, at the zone-boundary point k = (0, 0, 1.5). Here k is in the reciprocal axes of the conventional cell."]}, "run_times": {"relaxation_and_ground_state": ["The learned potential PET-MAD, first guess at the structure, which DFT may not use (36 atoms): 23 s on 4 vCPUs (AMD EPYC).", "r²SCAN single point (36 atoms, 25 k-points, spin-polarised): 20 s on 4 vCPUs (AMD EPYC).", "r²SCAN single point (36 atoms, 108 k-points): 13 s on 16 vCPUs (AMD EPYC).", "r²SCAN relaxation (36 atoms, 25 k-points, 5 steps): 10 s on 16 vCPUs (AMD EPYC).", "r²SCAN single point with band energies, 2 runs (36 atoms, 25 k-points): 14 s (bands at 28 k-points) and 15 s (bands at 30 k-points) on 16 vCPUs (AMD EPYC).", "Together these used 17 vCPU-minutes."]}}